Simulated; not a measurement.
{"formula": "Ag2MnV2Te6", "space_group": "C2/m", "property": "plasma frequency and Fermi velocity", "method": {"name": "r²SCAN+rVV10", "program": "The DFT code and BoltzTraP2 26.3.1", "known_error": "In our tests on 28 metals, its plasma frequencies missed the measured ones by 13% in the median and were mostly too high, most of all in the magnets Fe and FeSn, at 1.7 and 2.6 times the measured."}, "notes": ["BoltzTraP2 interpolated the bands from 222 irreducible k-points. The sums over the Fermi surface are at 300 K, without spin–orbit coupling. The plasma frequency is Drude's, unscreened. All electrons are taken to have one mean free path λ, which isn't calculated. Correlations that make electrons heavier are left out.", "These are the figures of the magnetic order that is given, and can change much with that order.", "The remaining notes are on the crystal's structure and ground state.", "r²SCAN+rVV10 can give a metal moments that are too large, or that the real one lacks, and can choose the wrong order."], "caution": "The crystal's structure or ground state is in some doubt; see the notes after the results.", "values": {"plasma_frequency_eV": 1.68, "rms_fermi_velocity_1e5_m_per_s": 2.91, "resistivity_times_mean_free_path_1e-16_ohm_m2": 62.6, "lowest_plasma_frequency_eV": 1.15, "highest_plasma_frequency_eV": 1.91, "resistivity_times_mean_free_path_along_best_axis_1e-16_ohm_m2": 48.6, "resistivity_times_mean_free_path_along_worst_axis_1e-16_ohm_m2": 102, "spin_polarisation_of_current_percent": -26}, "structure": {"cell": {"a": 6.824, "b": 11.639, "c": 7.352, "beta": 105.77}, "sites": [["Ag", "4g", 0, 0.1777, 0], ["Mn", "2c", 0, 0, 0.5], ["V", "4h", 0, 0.3515, 0.5], ["Te", "4i", 0.2557, 0, 0.2613], ["Te", "8j", 0.2239, 0.1715, 0.7166]], "relaxed_in": "r²SCAN+rVV10", "starting_structure": "a calculated one from the Alexandria database"}, "ground_state": {"method": "r²SCAN+rVV10", "program": "dft", "energy_above_hull_meV_per_atom": 104, "magnetic_order": "ferromagnetic", "kind_of_order_is_decided_in_this_method": false}, "notes_on_the_results": {"notes": ["The plasma frequency is 1.91 eV at 3° from the normal to the bc plane, 1.87 along b and 1.15 at 3° from c, with a root mean square of 1.68.", "The resistivity times λ is 48.6 × 10⁻¹⁶ Ω m² at 11° from the normal to the bc plane, 56.8 along b and 102 at 11° from c, with a harmonic mean of 62.6.", "The mean plasma frequency is 1.02 eV for the majority spin and 1.33 eV for the minority spin, which add in squares. In these sums the two spins have 0.27 and 0.06 states per eV and atom, with root-mean-square velocities of 1.95 and 5.54 × 10⁵ m/s. With one relaxation time, the current's spin polarisation is 26%, in favour of the minority spin.", "The remaining notes are on the crystal's structure and ground state.", "The magnetic order is undecided, since the lowest states are too close to rank with confidence."]}, "run_times": {"this_property": ["r²SCAN+rVV10 single point with band energies, 3 runs (11 atoms, 384 k-points, spin-polarised): from 35 s (bands at 84 k-points) to 65 s (bands at 222 k-points) on 16 vCPUs, summing to 2.5 min.", "BoltzTraP2, band interpolation and Boltzmann transport, 2 runs (11 atoms): 5 s (10 bands, 222 irreducible k-points) and 6 s (9 bands, 84 irreducible k-points) on 4 vCPUs (AMD EPYC).", "Together these used 41 vCPU-minutes."]}}